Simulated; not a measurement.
{"subject": "A step of wet etching: the Si–C bond of Si(OH)₃–CH₂SiH₃, attacked in water by HF with H₃O⁺, with 3 further water molecules", "context": "The cluster is a free molecule that stands for one site of SiC or SiCO, with no lattice to hold it. The etchant is met in acidified HF. Clusters and etchants are crossed systematically, so this needn't be a workable etch, and one step's rate isn't a film's etch rate.", "cluster_smiles": "O[Si:1](O)(O)[CH2:2][SiH3]", "etchant_smiles": "[FH:3].[OH3+]", "numbered_atoms": "1 is the centre, 2 leaves it, and 3 or an atom like it attacks. Protons on N, O, S and halogens are free to move, so the names are of the starting forms.", "total_charge": 1, "method": {"search": "A learned potential (OrbMol-v2), with a correction for the solvent that we fitted to DFT, searched at random for the complexes, intermediates and saddles, with protons passing directly or by way of the other molecules. It kept only paths on which the named etchant breaks the named bond, though a water may bind the centre too, and which leave the cluster's other bonds whole. So an attack by another of the molecules, on another bond or on a capping group may be faster. Most of that search ran on a quicker network that we taught to copy the potential, which then refined the lowest. All structures are closed shells, so no path by way of radicals, or of the solid's own electrons and holes, was searched.", "structures_and_vibrations": "B3LYP-D4 in PySCF, in a C-PCM continuum of water with SMD's radii (but at least 2 Å for metals), then converged the lowest candidates, followed each saddle downhill to both its ends by relaxations in short steps, and gave the vibrations, by differences of its forces. Its basis is def2-SVP on H to F, and def2-TZVP on heavier atoms without the main groups' f functions, with diffuse functions on N, chalcogens and halogens. Every structure, vibration and energy here is from DFT or beyond. ", "energies": "Final energies are single points by PySCF, in the def2-TZVPD basis with density fitting, in SMD's continuum of water at 25 °C, with SMD18's radii for Br and I and at least 2 Å for each metal. Elements past Kr have def2's scalar-relativistic core potentials, and there is no other relativity, no spin–orbit coupling and no counterpoise correction. The second continuum is C-PCM, with 1.2 times the van der Waals radii (1.32 Å for H, and at least 2.4 Å for metals) and no surface tensions. The values in a vacuum are on the same structures. There most ions with two or more negative charges don't bind their last electrons, which only the basis holds in. CCSD(T) is a composite estimate of its basis limit in a vacuum, with ωB97M-V's solvation energy added: Hartree–Fock in quadruple zeta, MP2's correlation extrapolated from triple and quadruple zeta (both by PySCF), and Psi4's DLPNO-CCSD(T) less its local MP2 in triple zeta, with its normal cut-offs, but for a tight one on pairs and looser ones on triples. The bases are jun-cc-pV(n+d)Z for H, B to F and Al to Cl, cc-pwCVnZ for the d block, and aug-cc-pwCVnZ less its highest diffuse shell for the heavier p block, with core potentials from Cu on. The d block's outer cores and the heavier p block's d shells are correlated, and other cores are frozen. On 14 small reactions of ours, the local approximation was 0.014 eV (0.6% of their mean size) from canonical CCSD(T) on average, and at most 0.04 eV (3%), and bound every complex a little too weakly.", "charges_and_bond_orders": "Charges, Wiberg's bond orders (both in intrinsic atomic orbitals) and frontier levels are ωB97M-V's in SMD. Atoms are numbered by their lines in that point's own structure, and angles are in degrees.", "free_energies": "A free energy adds to each method's energy the zero-point and thermal terms of a rigid rotor and harmonic oscillator, with Grimme's free-rotor entropy for soft modes, at 1 mol/L. Each state is the lowest arrangement that was found for it, with no symmetry number or entropy of conformers, so values are for one bond. Changes of conformer and of hydrogen bonds, the moves of protons away from an intermediate's centre or within the reactants' and products' complexes, and a metal's uptake of water are all taken to be fast.", "barriers_and_rates": "The barrier is the largest rise in free energy along the path, from the separate reactants, their complex, or any intermediate that is reached before that rise's top. B3LYP-D4, with estimated thermal terms, judges which minima off the path are so reached. But where such a minimum seemed deep enough to raise the barrier, and its way in lay within about 30 kJ/mol of that top, ωB97M-V at 25 °C settles it for all methods. Every method's barrier is along the path that is lowest by ωB97M-V, which needn't be its own lowest. Rates are Eyring's, with no tunnelling or recrossing. The continuum is that of pure water at 25 °C at every temperature, which is a rough stand-in for a hot or concentrated bath, and its own entropy is counted in the energy. Bringing molecules together costs a gas's entropy here, so a barrier from the separate reactants probably grows too fast with temperature, by roughly 15 kJ/mol in 100 K, and these rates give no reliable activation energy."}, "known_errors": "These calculations missed their check against measurements, in every method. On 31 measured rates of molecules in water, ωB97M-V's barriers are 13 kJ/mol (17%) off on average, which is over a hundredfold in rate. It orders 49 of 53 clearly different pairs of molecules' rates rightly, but its differences are about as far off as the measured ones are large. Against 19 etch rates of Si, Ge and their compounds, each taken as one site's barrier, it's 27 kJ/mol (30%) off, and orders only 16 of 21 clear pairs rightly, so it doesn't predict selectivities. Its 22 activation energies are 30 kJ/mol (51%) too low on average. No molecule tested an oxidation, fluoride's attack on Si, or any bond of Si or Ge but Si–O, and nothing tested HfO₂, ZrO₂, a low-k film or any III–V compound but AlN. In our own tests, three new searches in place of the one, with an earlier and less thorough way of following them up, moved 102 barriers by 4 kJ/mol (6%) on average, 13 of them by over 10, and by at most 26. Converging and vibrating the structures again in a triple-zeta basis on every atom moved 21 smaller cases' barriers by 1.2 kJ/mol (1.4%) on average, and by at most 4. The forces leave out the grid's response. Adding it, on a finer grid, moved 34 structures' free energies by 0.3 kJ/mol on average (0.4% of a typical barrier), and by at most 3.", "separate_reactants": {"about": "The zero of every level is the cluster alone at 1 mol/L, and the etchant together with its waters at 1 mol/L, each in the continuum. That leaves out the coming together of HF and H₃O⁺ from a dilute bath, whose free energy is +21 kJ/mol by ωB97M-V at 1 mol/L, from three waters round each.", "cluster": {"centre": "Si2", "centre's_charge": 1.86, "centre's_neighbours": [{"atoms": "Si2–C5", "group": "CH₂(Si), which leaves", "length_ang": 1.842, "bond_order": 0.78, "charge": -1.14}, {"atoms": "Si2–O1", "group": "OH", "length_ang": 1.65, "bond_order": 0.75, "charge": -0.92, "hydrogen_bonds_accepted": 0, "angle_from_the_leaving_atom": 107}, {"atoms": "Si2–O3", "group": "OH", "length_ang": 1.645, "bond_order": 0.75, "charge": -0.92, "hydrogen_bonds_accepted": 0, "angle_from_the_leaving_atom": 108}, {"atoms": "Si2–O4", "group": "OH", "length_ang": 1.652, "bond_order": 0.75, "charge": -0.91, "hydrogen_bonds_accepted": 0, "angle_from_the_leaving_atom": 115}], "highest_filled_eV": -10.857, "lowest_empty_eV": 0.716}, "etchant_with_its_waters": {"molecules": "HF + H₃O⁺ + 3 H₂O", "highest_filled_eV": -12.274, "imaginary_modes_counted_as_real_per_cm": ["30i"]}}, "mechanism": "dissociative: the bond breaks before the new group binds", "lowest_path_found": [{"point": "the reactants' complex", "molecules": "Si₂CH₈O₃ + HF + H₃O⁺ + 3 H₂O", "free_energy_at_25_C_kJ_per_mol": {"ωB97M-V": 20.6, "PBE0-D3(BJ)": 14.2, "r²SCAN-D4": 16.8, "LC-ωPBE-D3(BJ)": 20.2, "ωB97M-V in C-PCM": 12.6}, "energy_without_thermal_terms_by_ωB97M-V_kJ_per_mol": -40.2, "centre": "Si2", "centre's_charge": 1.87, "centre's_neighbours": [{"atoms": "Si2–C5", "group": "CH₂(Si), which leaves", "length_ang": 1.84, "bond_order": 0.79, "charge": -1.15}, {"atoms": "Si2–O1", "group": "OH", "length_ang": 1.651, "bond_order": 0.72, "charge": -0.87, "hydrogen_bonds_accepted": 1, "angle_from_the_leaving_atom": 113}, {"atoms": "Si2–O3", "group": "OH", "length_ang": 1.647, "bond_order": 0.74, "charge": -0.87, "hydrogen_bonds_accepted": 1, "angle_from_the_leaving_atom": 113}, {"atoms": "Si2–O4", "group": "OH", "length_ang": 1.649, "bond_order": 0.73, "charge": -0.87, "hydrogen_bonds_accepted": 1, "angle_from_the_leaving_atom": 113}]}, {"point": "saddle 1", "what": "Between the two ends of its descents, H20 moves from F7 to C5.", "unstable_mode_per_cm": "768i", "that_mode_mostly_changes": ["F7–H20", "C5–H20"], "free_energy_at_25_C_kJ_per_mol": {"ωB97M-V": 149.8, "PBE0-D3(BJ)": 145.1, "r²SCAN-D4": 134.8, "LC-ωPBE-D3(BJ)": 152.8, "ωB97M-V in C-PCM": 151.6}, "energy_without_thermal_terms_by_ωB97M-V_kJ_per_mol": 86.6, "centre": "Si2", "centre's_charge": 1.91, "centre's_neighbours": [{"atoms": "Si2–C5", "group": "CH₃(Si), which leaves", "length_ang": 1.925, "bond_order": 0.54, "charge": -1.13}, {"atoms": "Si2–O1", "group": "OH", "length_ang": 1.618, "bond_order": 0.8, "charge": -0.92, "hydrogen_bonds_accepted": 0, "angle_from_the_leaving_atom": 106}, {"atoms": "Si2–O3", "group": "OH", "length_ang": 1.634, "bond_order": 0.76, "charge": -0.91, "hydrogen_bonds_accepted": 0, "angle_from_the_leaving_atom": 106}, {"atoms": "Si2–O4", "group": "OH", "length_ang": 1.621, "bond_order": 0.81, "charge": -0.92, "hydrogen_bonds_accepted": 0, "angle_from_the_leaving_atom": 112}], "other_changing_bonds": [{"atoms": "C5–H20", "length_ang": 1.304, "bond_order": 0.48}, {"atoms": "F7–H20", "length_ang": 1.273, "bond_order": 0.29}]}, {"point": "intermediate 1", "what": "an intermediate with the bond whole", "molecules": "Si₂CH₉O₃⁺ + HF + 4 H₂O", "free_energy_at_25_C_kJ_per_mol": {"ωB97M-V": 133.2, "PBE0-D3(BJ)": 132.2, "r²SCAN-D4": 123.5, "LC-ωPBE-D3(BJ)": 140.6, "ωB97M-V in C-PCM": 130.3}, "energy_without_thermal_terms_by_ωB97M-V_kJ_per_mol": 68.7, "centre": "Si2", "centre's_charge": 1.96, "centre's_neighbours": [{"atoms": "Si2–C5", "group": "CH₃(Si), which leaves", "length_ang": 2.027, "bond_order": 0.4, "charge": -1.03}, {"atoms": "Si2–O1", "group": "OH", "length_ang": 1.612, "bond_order": 0.81, "charge": -0.9, "hydrogen_bonds_accepted": 1, "angle_from_the_leaving_atom": 104}, {"atoms": "Si2–O3", "group": "OH", "length_ang": 1.611, "bond_order": 0.82, "charge": -0.89, "hydrogen_bonds_accepted": 0, "angle_from_the_leaving_atom": 105}, {"atoms": "Si2–O4", "group": "OH", "length_ang": 1.602, "bond_order": 0.85, "charge": -0.91, "hydrogen_bonds_accepted": 0, "angle_from_the_leaving_atom": 106}]}, {"point": "held point 1", "what": "No lower saddle was found for this part, in which Si2–C5 breaks. In its place this is the structure relaxed with Si2–C5 held apart, from which DFT falls to the bonded side when it's let go.", "force_left_on_that_bond_eV_per_ang": 0.12, "free_energy_at_25_C_kJ_per_mol": {"ωB97M-V": 140.4, "PBE0-D3(BJ)": 137.8, "r²SCAN-D4": 130.9, "LC-ωPBE-D3(BJ)": 148.9, "ωB97M-V in C-PCM": 134.0}, "energy_without_thermal_terms_by_ωB97M-V_kJ_per_mol": 98.5, "centre": "Si2", "centre's_charge": 2.0, "centre's_neighbours": [{"atoms": "Si2–C5", "group": "CH₃(Si), which leaves", "length_ang": 3.466, "bond_order": 0, "charge": -0.89}, {"atoms": "Si2–O1", "group": "OH", "length_ang": 1.554, "bond_order": 1.04, "charge": -0.9, "hydrogen_bonds_accepted": 0, "angle_from_the_leaving_atom": 102}, {"atoms": "Si2–O3", "group": "OH", "length_ang": 1.583, "bond_order": 0.9, "charge": -0.88, "hydrogen_bonds_accepted": 1, "angle_from_the_leaving_atom": 79}, {"atoms": "Si2–O4", "group": "OH", "length_ang": 1.567, "bond_order": 0.99, "charge": -0.9, "hydrogen_bonds_accepted": 0, "angle_from_the_leaving_atom": 90}], "other_imaginary_modes_counted_as_real_per_cm": ["24i"]}, {"point": "intermediate 2", "what": "an intermediate with the bond broken and nothing in its place", "molecules": "SiH₃O₃⁺ + SiCH₆ + HF + 4 H₂O", "free_energy_at_25_C_kJ_per_mol": {"ωB97M-V": 114.9, "PBE0-D3(BJ)": 110.1, "r²SCAN-D4": 102.4, "LC-ωPBE-D3(BJ)": 122.5, "ωB97M-V in C-PCM": 107.1}, "energy_without_thermal_terms_by_ωB97M-V_kJ_per_mol": 59.1, "centre": "Si2", "centre's_charge": 1.93, "centre's_neighbours": [{"atoms": "Si2–C5", "group": "CH₃(Si), which leaves", "length_ang": 3.623, "bond_order": 0, "charge": -0.89}, {"atoms": "Si2–O1", "group": "OH", "length_ang": 1.583, "bond_order": 0.9, "charge": -0.91, "hydrogen_bonds_accepted": 0, "angle_from_the_leaving_atom": 84}, {"atoms": "Si2–O3", "group": "OH", "length_ang": 1.594, "bond_order": 0.85, "charge": -0.9, "hydrogen_bonds_accepted": 1, "angle_from_the_leaving_atom": 75}, {"atoms": "Si2–O4", "group": "OH", "length_ang": 1.6, "bond_order": 0.85, "charge": -0.87, "hydrogen_bonds_accepted": 0, "angle_from_the_leaving_atom": 144}]}, {"point": "held point 2", "what": "No lower saddle was found for this part, in which Si2–F7 forms, H20 moves from F7 to O11 and H28 moves from O11 to O9. In its place this is the structure relaxed with Si2–F7 held apart, from which DFT falls to the bonded side when it's let go.", "force_left_on_that_bond_eV_per_ang": 0.06, "free_energy_at_25_C_kJ_per_mol": {"ωB97M-V": 114.7, "PBE0-D3(BJ)": 113.1, "r²SCAN-D4": 105.6, "LC-ωPBE-D3(BJ)": 123.0, "ωB97M-V in C-PCM": 104.6}, "energy_without_thermal_terms_by_ωB97M-V_kJ_per_mol": 59.0, "note": "By ωB97M-V, with the thermal terms, it lies under a neighbouring minimum, and so is no barrier from that side.", "centre": "Si2", "centre's_charge": 1.92, "centre's_neighbours": [{"atoms": "Si2–C5", "group": "CH₃(Si), which leaves", "length_ang": 3.732, "bond_order": 0, "charge": -0.89}, {"atoms": "Si2–O1", "group": "OH", "length_ang": 1.585, "bond_order": 0.88, "charge": -0.91, "hydrogen_bonds_accepted": 0, "angle_from_the_leaving_atom": 72}, {"atoms": "Si2–O3", "group": "OH", "length_ang": 1.579, "bond_order": 0.91, "charge": -0.92, "hydrogen_bonds_accepted": 0, "angle_from_the_leaving_atom": 90}, {"atoms": "Si2–O4", "group": "OH", "length_ang": 1.602, "bond_order": 0.84, "charge": -0.88, "hydrogen_bonds_accepted": 0, "angle_from_the_leaving_atom": 138}, {"atoms": "Si2–F7", "group": "FH", "length_ang": 3.278, "bond_order": 0, "charge": -0.58, "hydrogen_bonds_accepted": 0, "angle_from_the_leaving_atom": 138}]}, {"point": "the products' complex", "molecules": "SiH₃O₃F + SiCH₆ + H₃O⁺ + 3 H₂O", "free_energy_at_25_C_kJ_per_mol": {"ωB97M-V": -83.0, "PBE0-D3(BJ)": -75.5, "r²SCAN-D4": -83.2, "LC-ωPBE-D3(BJ)": -72.8, "ωB97M-V in C-PCM": -80.7}, "energy_without_thermal_terms_by_ωB97M-V_kJ_per_mol": -149.6, "centre": "Si2", "centre's_charge": 2.0, "centre's_neighbours": [{"atoms": "Si2–C5", "group": "CH₃(Si), which leaves", "length_ang": 4.39, "bond_order": 0, "charge": -0.88}, {"atoms": "Si2–O1", "group": "OH", "length_ang": 1.643, "bond_order": 0.72, "charge": -0.89, "hydrogen_bonds_accepted": 1}, {"atoms": "Si2–O3", "group": "OH", "length_ang": 1.613, "bond_order": 0.79, "charge": -0.92, "hydrogen_bonds_accepted": 0}, {"atoms": "Si2–O4", "group": "OH", "length_ang": 1.609, "bond_order": 0.8, "charge": -0.93, "hydrogen_bonds_accepted": 0}, {"atoms": "Si2–F7", "group": "F", "length_ang": 1.607, "bond_order": 0.62, "charge": -0.59, "hydrogen_bonds_accepted": 0}]}], "barrier": {"at_25_C_kJ_per_mol": {"ωB97M-V": 149.8, "PBE0-D3(BJ)": 145.1, "r²SCAN-D4": 134.8, "LC-ωPBE-D3(BJ)": 152.8, "ωB97M-V in C-PCM": 151.6}, "range_over_the_methods_kJ_per_mol": 18.0, "that_range_as_percent_of_ωB97M-V's_barrier": 12, "by_ωB97M-V_it_runs": "from the separate reactants to saddle 1", "its_parts_by_ωB97M-V_kJ_per_mol": {"energy_in_a_vacuum": 19.1, "the_continuum": 67.5, "zero_point_energy": 7.1, "thermal_enthalpy": -0.9, "minus_T_times_entropy": 57.0}, "the_same_rise_by_the_structures'_B3LYP-D4_kJ_per_mol": 149.3}, "rates": [{"celsius": 25, "barrier_by_ωB97M-V_kJ_per_mol": 149.8, "log10_of_the_rate_per_second_with_1_mol_per_L_of_etchant_with_its_parts_together": {"ωB97M-V": -13.5, "PBE0-D3(BJ)": -12.6, "r²SCAN-D4": -10.8, "LC-ωPBE-D3(BJ)": -14.0, "ωB97M-V in C-PCM": -13.8}}, {"celsius": 80, "barrier_by_ωB97M-V_kJ_per_mol": 160.6, "log10_of_the_rate_per_second_with_1_mol_per_L_of_etchant_with_its_parts_together": {"ωB97M-V": -10.9, "PBE0-D3(BJ)": -10.2, "r²SCAN-D4": -8.7, "LC-ωPBE-D3(BJ)": -11.3, "ωB97M-V in C-PCM": -11.1}}], "another_path": {"points": ["the reactants' complex", "saddle 1", "intermediate 1", {"point": "saddle 2", "what": "Between the two ends of its descents, Si2–F7 forms, Si2–C5 breaks and H20 moves from F7 to O11.", "unstable_mode_per_cm": "147i", "that_mode_mostly_changes": ["Si2–F7", "Si2–C5"], "free_energy_at_25_C_kJ_per_mol": {"ωB97M-V": 131.3, "PBE0-D3(BJ)": 138.7, "r²SCAN-D4": 125.9, "LC-ωPBE-D3(BJ)": 144.6, "ωB97M-V in C-PCM": 126.2}, "energy_without_thermal_terms_by_ωB97M-V_kJ_per_mol": 79.3, "note": "By ωB97M-V, with the thermal terms, it lies under a neighbouring minimum, and so is no barrier from that side.", "centre": "Si2", "centre's_charge": 1.95, "centre's_neighbours": [{"atoms": "Si2–C5", "group": "CH₃(Si), which leaves", "length_ang": 2.31, "bond_order": 0.2, "charge": -0.96}, {"atoms": "Si2–O1", "group": "OH", "length_ang": 1.593, "bond_order": 0.87, "charge": -0.9, "hydrogen_bonds_accepted": 0, "angle_from_the_leaving_atom": 98}, {"atoms": "Si2–O3", "group": "OH", "length_ang": 1.592, "bond_order": 0.87, "charge": -0.91, "hydrogen_bonds_accepted": 0, "angle_from_the_leaving_atom": 96}, {"atoms": "Si2–O4", "group": "OH", "length_ang": 1.591, "bond_order": 0.88, "charge": -0.91, "hydrogen_bonds_accepted": 0, "angle_from_the_leaving_atom": 96}, {"atoms": "Si2–F7", "group": "FH", "length_ang": 2.692, "bond_order": 0.08, "charge": -0.55, "hydrogen_bonds_accepted": 2, "angle_from_the_leaving_atom": 177}], "other_changing_bonds": [{"atoms": "F7–H20", "length_ang": 1.068, "bond_order": 0.48}, {"atoms": "O11–H20", "length_ang": 1.305, "bond_order": 0.34}]}, "the products' complex"], "barrier_at_25_C_kJ_per_mol": {"ωB97M-V": 149.8, "PBE0-D3(BJ)": 145.1, "r²SCAN-D4": 134.8, "LC-ωPBE-D3(BJ)": 152.8, "ωB97M-V in C-PCM": 151.6}}, "other_minima": [{"point": "intermediate 3", "what": "an adduct", "molecules": "Si₂CH₉O₃F + H₃O⁺ + 3 H₂O", "free_energy_at_25_C_kJ_per_mol": {"ωB97M-V": 26.6, "PBE0-D3(BJ)": 32.2, "r²SCAN-D4": 28.6, "LC-ωPBE-D3(BJ)": 35.4, "ωB97M-V in C-PCM": 25.9}, "energy_without_thermal_terms_by_ωB97M-V_kJ_per_mol": -57.2, "centre": "Si2", "centre's_charge": 1.84, "centre's_neighbours": [{"atoms": "Si2–C5", "group": "CH₂(Si), which leaves", "length_ang": 1.858, "bond_order": 0.78, "charge": -1.12}, {"atoms": "Si2–O1", "group": "OH₂", "length_ang": 2.01, "bond_order": 0.33, "charge": -0.7, "hydrogen_bonds_accepted": 0, "angle_from_the_leaving_atom": 88}, {"atoms": "Si2–O3", "group": "OH", "length_ang": 1.675, "bond_order": 0.7, "charge": -0.87, "hydrogen_bonds_accepted": 1, "angle_from_the_leaving_atom": 121}, {"atoms": "Si2–O4", "group": "OH", "length_ang": 1.685, "bond_order": 0.69, "charge": -0.85, "hydrogen_bonds_accepted": 1, "angle_from_the_leaving_atom": 120}, {"atoms": "Si2–F7", "group": "F", "length_ang": 1.694, "bond_order": 0.53, "charge": -0.64, "hydrogen_bonds_accepted": 0, "angle_from_the_leaving_atom": 96}]}], "net_reaction": {"about": "That bond's reaction with the neutral reagent, between separate molecules in the continuum with no explicit water, each at 1 mol/L but for water, which is pure. Against eight measured equilibria, ωB97M-V's net reactions are 28 kJ/mol (109%) too favourable for the four in which HF replaces a borate's OH, and 6 (47%) off on average for the rest. Against the NBS tables (Wagman et al., J. Phys. Chem. Ref. Data 11, Suppl. 2, 1982), ωB97M-V in SMD hydrates a lone HF 14 kJ/mol (43%) too weakly, and a water 4 kJ/mol (16%) too strongly, which by itself makes the side with HF too high.", "smiles": "F + O[Si](O)(O)C[SiH3] >> C[SiH3] + O[Si](O)(O)F", "free_energy_at_25_C_kJ_per_mol": {"ωB97M-V": -129.9, "PBE0-D3(BJ)": -123.0, "r²SCAN-D4": -136.6, "LC-ωPBE-D3(BJ)": -122.5, "CCSD(T)": -131.2, "ωB97M-V in C-PCM": -133.5}, "energy_without_thermal_terms_by_ωB97M-V_kJ_per_mol": -122.9}, "other_saddles_or_held_points": {"about": "These are the structures' own B3LYP-D4 energies, with no thermal terms, above the reactants' complex. None is on the paths above.", "list": [{"between": ["intermediate 3", "an adduct"], "is_a_saddle": true, "energy_kJ_per_mol": 41.9, "changing_bonds_ang": ["O–H 1.20", "O–H 1.22"]}, {"between": ["the reactants' complex", "an adduct"], "is_a_saddle": true, "energy_kJ_per_mol": 76.0, "changing_bonds_ang": ["Si–F 2.39"]}]}, "starts_in_the_search": 7808, "series": ["Si–CH₂SiH₃, with OH or F on the centre, in which what changes is the number of F groups on the centre", "Si(OH)₃ bound to a bridging C, in which what changes is the group that leaves", "Si(OH)–CH₂SiH₃, with OH or CH₂SiH₃ on the centre, in which what changes is the number of CH₂SiH₃ groups on the centre", "Si(OH)₃ bound to SiH₃ through a bridge, in which what changes is the bridge", "Si(OH)₃–CH₂SiH₃ with each etchant"], "structures_ang": {"the separate cluster": ["O -1.089 -1.054 -1.231", "Si 0.405 -0.538 -0.759", "O 1.176 -1.625 0.206", "O 1.382 -0.367 -2.080", "C 0.154 1.007 0.211", "Si -0.851 0.900 1.792", "H -1.162 -1.797 -1.848", "H 1.518 -2.446 -0.178", "H 1.048 0.132 -2.840", "H -0.332 1.747 -0.449", "H 1.149 1.413 0.467", "H -0.219 -0.029 2.763", "H -0.950 2.239 2.430", "H -2.228 0.418 1.516"], "the reactants' complex": ["O -0.240 1.260 0.162", "Si 1.087 0.359 0.553", "O 0.645 -0.523 1.872", "O 1.259 -0.724 -0.678", "C 2.593 1.380 0.832", "Si 3.107 2.564 -0.535", "F -3.588 -0.434 -1.400", "O -1.755 0.938 -2.038", "O -0.392 -2.891 -1.033", "O -2.579 -2.285 0.102", "O -1.939 -1.301 2.357", "H -0.501 2.015 0.712", "H 1.303 -1.057 2.343", "H 1.637 -0.444 -1.526", "H 2.439 1.972 1.752", "H 3.436 0.694 1.033", "H 2.087 3.629 -0.709", "H 4.406 3.201 -0.203", "H 3.252 1.839 -1.824", "H -3.002 -1.578 -0.467", "H -1.187 1.101 -1.238", "H -2.790 0.198 -1.689", "H -2.044 1.812 -2.349", "H 0.245 -2.147 -0.905", "H 0.031 -3.669 -0.637", "H -2.352 -1.863 1.022", "H -1.682 -2.550 -0.350", "H -2.464 -0.520 2.595", "H -1.013 -0.977 2.248"], "saddle 1": ["O 0.325 1.076 1.199", "Si -0.756 -0.083 1.520", "O -1.294 0.115 3.050", "O -2.047 -0.142 0.541", "C 0.229 -1.737 1.523", "Si 1.343 -3.219 0.947", "F 0.609 -1.247 -0.977", "O 2.077 0.830 -1.750", "O -1.436 -0.062 -2.102", "O -0.545 3.372 0.006", "O -0.046 2.119 -2.247", "H 0.021 1.942 0.831", "H -2.020 -0.435 3.382", "H -1.950 -0.114 -0.443", "H -0.597 -2.361 1.911", "H 0.902 -1.427 2.344", "H 0.631 -3.989 -0.090", "H 1.523 -4.036 2.167", "H 2.639 -2.696 0.477", "H 0.403 -1.451 0.263", "H 1.646 0.014 -1.394", "H 0.877 1.674 -2.054", "H 2.586 1.200 -1.011", "H -0.684 -0.674 -1.906", "H -1.948 -0.452 -2.829", "H -0.043 4.190 0.162", "H -1.474 3.598 0.180", "H -0.277 2.662 -1.428", "H -0.692 1.333 -2.273"], "intermediate 1": ["O -0.340 1.563 1.033", "Si -1.365 0.356 1.340", "O -1.936 0.351 2.847", "O -2.595 0.162 0.333", "C -0.231 -1.317 1.188", "Si 0.929 -2.871 0.867", "F 0.438 -1.173 -1.849", "O 1.857 0.694 -1.621", "O 2.450 0.894 0.978", "O -1.832 0.229 -2.195", "O -0.273 2.383 -1.479", "H -0.310 1.960 0.109", "H -1.381 0.596 3.605", "H -2.419 0.161 -0.655", "H -1.098 -1.907 1.526", "H 0.440 -0.878 1.944", "H 0.234 -3.711 -0.125", "H 1.056 -3.544 2.174", "H 2.215 -2.341 0.385", "H -0.129 -1.041 0.120", "H 1.218 1.446 -1.689", "H 2.179 0.733 -0.675", "H 1.139 -0.310 -1.744", "H 1.568 1.244 1.219", "H 3.074 1.604 1.195", "H -2.417 0.006 -2.935", "H -1.070 -0.397 -2.232", "H -0.946 1.811 -1.918", "H -0.455 3.297 -1.747"], "held point 1": ["O 1.994 0.955 -1.753", "Si 0.644 0.188 -1.813", "O -0.671 0.831 -1.212", "O 0.614 -1.222 -2.497", "C 0.547 -1.336 1.299", "Si 0.544 -2.122 2.997", "F 1.177 3.630 1.375", "O -0.815 2.281 1.202", "O -2.850 -0.507 -1.238", "O 2.570 3.180 -0.879", "O -1.483 -2.606 -2.500", "H 2.226 1.926 -1.351", "H -1.570 0.327 -1.222", "H -0.244 -1.829 -2.508", "H 0.568 -0.239 1.393", "H 1.433 -1.664 0.729", "H -0.643 -1.682 3.777", "H 0.507 -3.605 2.895", "H 1.764 -1.741 3.757", "H -0.360 -1.625 0.742", "H 0.337 3.048 1.317", "H -0.837 1.601 1.897", "H -0.787 1.785 0.355", "H -3.195 -0.664 -0.343", "H -3.574 -0.081 -1.727", "H 3.521 3.222 -0.685", "H 2.109 3.370 -0.027", "H -2.130 -2.025 -2.040", "H -1.395 -3.395 -1.940"], "intermediate 2": ["O -1.591 2.458 -0.627", "Si -0.601 2.194 0.581", "O 0.808 1.493 0.328", "O -0.661 3.358 1.676", "C -1.364 -1.295 -0.033", "Si -2.129 -0.382 1.369", "F 1.886 -2.180 -1.676", "O -1.182 1.253 -2.847", "O 1.306 0.417 -1.946", "O 1.700 -0.546 2.105", "O 2.061 -2.742 0.644", "H -1.481 1.977 -1.530", "H 1.039 1.051 -0.571", "H 1.528 -0.543 -1.873", "H -1.848 -2.284 -0.106", "H -0.288 -1.443 0.141", "H -1.845 -0.884 2.727", "H -1.380 1.011 1.483", "H -3.519 0.080 1.191", "H -1.513 -0.763 -0.984", "H -1.795 0.515 -2.990", "H 2.495 -0.276 2.589", "H -0.303 0.838 -2.682", "H 1.482 0.212 1.524", "H 2.057 0.832 -2.399", "H -0.094 3.362 2.466", "H 1.924 -1.923 1.206", "H 1.362 -3.363 0.902", "H 1.947 -2.430 -0.667"], "held point 2": ["O 1.660 -0.756 -0.132", "Si 0.971 -1.243 1.209", "O -0.592 -1.403 1.375", "O 1.901 -2.286 1.994", "C 0.574 2.460 0.979", "Si 1.691 1.599 2.166", "F 0.406 -3.891 -0.639", "O -1.648 1.729 -1.595", "O 0.278 -0.071 -2.197", "O -2.449 0.039 0.427", "O -0.993 -2.483 -2.077", "H 1.136 -0.440 -0.945", "H 0.715 2.079 -0.043", "H 1.609 -2.706 2.820", "H -0.479 2.330 1.274", "H 0.811 3.537 0.990", "H 1.514 1.943 3.591", "H 1.219 0.100 2.234", "H 3.107 1.469 1.776", "H -0.159 -3.328 -1.240", "H -1.353 2.609 -1.311", "H -2.176 0.679 -0.275", "H -2.316 1.889 -2.281", "H 0.788 0.182 -2.982", "H -0.383 0.651 -2.038", "H -1.319 -0.790 0.973", "H -2.848 0.578 1.127", "H -0.546 -1.611 -2.221", "H -1.118 -2.867 -2.959"], "the products' complex": ["O -1.530 2.069 -1.708", "Si -0.148 1.188 -1.821", "O 0.917 1.552 -0.665", "O -0.557 -0.358 -2.000", "C 2.142 -1.561 0.724", "Si 3.336 -0.941 -0.574", "F 0.586 1.595 -3.191", "O -3.420 1.304 0.158", "O -1.232 -2.066 -0.008", "O -1.917 -0.127 1.602", "O 0.266 1.277 1.958", "H -1.459 3.033 -1.607", "H 0.688 1.470 0.293", "H -0.782 -0.966 -1.253", "H 1.245 -0.926 0.762", "H 2.615 -1.557 1.719", "H 3.857 0.410 -0.237", "H 2.700 -0.876 -1.915", "H 4.507 -1.856 -0.679", "H -4.142 0.793 -0.243", "H -2.844 1.587 -0.590", "H -2.559 0.455 1.020", "H -1.959 -2.666 -0.243", "H -0.504 -2.635 0.293", "H -1.645 -0.918 1.033", "H 1.831 -2.593 0.495", "H -1.082 0.417 1.780", "H 0.951 0.788 2.444", "H 0.136 2.106 2.450"], "saddle 2": ["O 0.378 -0.540 -1.179", "Si 0.397 0.243 0.209", "O -0.920 1.006 0.675", "O 1.500 -0.196 1.268", "C 1.512 2.136 -0.507", "Si 2.410 3.721 -1.075", "F -0.890 -1.915 1.176", "O -1.898 -0.849 -2.497", "O 1.698 -2.737 1.764", "O -2.111 0.054 2.776", "O -2.564 -2.460 -0.413", "H -0.460 -0.608 -1.721", "H -1.389 0.725 1.529", "H 1.675 -1.179 1.446", "H 1.389 2.302 0.575", "H 2.218 1.338 -0.781", "H 1.550 4.884 -0.762", "H 3.696 3.816 -0.350", "H 2.642 3.626 -2.534", "H -1.634 -2.189 0.461", "H -1.831 -1.235 -3.386", "H -2.448 -0.054 -2.599", "H 0.582 2.160 -1.095", "H 0.758 -2.909 1.568", "H 2.196 -3.258 1.113", "H -1.820 -0.863 2.619", "H -1.724 0.304 3.630", "H -2.523 -3.394 -0.680", "H -2.390 -1.927 -1.233"], "intermediate 3": ["O -0.589 1.311 0.392", "Si -1.146 -0.182 -0.833", "O 0.473 -0.154 -1.262", "O -1.552 -1.006 0.580", "C -2.357 1.001 -1.598", "Si -1.648 2.030 -2.995", "F -1.506 -1.498 -1.836", "O 2.729 -0.479 0.292", "O 1.393 0.905 2.148", "O 1.864 -2.750 1.536", "O 0.077 -1.290 2.582", "H -1.315 1.695 0.910", "H 0.680 -0.786 -1.968", "H 0.785 -1.962 2.217", "H -3.198 0.421 -2.010", "H -2.771 1.699 -0.853", "H -2.704 2.880 -3.607", "H -0.565 2.923 -2.509", "H -1.086 1.160 -4.061", "H 3.544 -0.311 -0.205", "H 2.120 0.543 1.580", "H 1.981 -0.320 -0.333", "H -1.958 -1.873 0.418", "H 0.172 1.203 1.031", "H 0.568 -0.407 2.608", "H 2.502 -3.130 2.159", "H 2.345 -2.030 1.056", "H -0.610 -1.183 1.838", "H 1.768 1.589 2.723"]}, "run_times": ["search by a learned potential (OrbMol-v2) plus a model of solvation (29 atoms): 779 s on 32 vCPUs (AMD EPYC).", "convergence of saddles, with the descents to their ends, by B3LYP-D4 in C-PCM water, in PySCF, 10 runs (29 atoms): 84 to 1,326 s each on 8 vCPUs (AMD EPYC, Intel Xeon).", "relaxation of the lowest candidates by B3LYP-D4 in C-PCM water, in PySCF, 6 runs (29 atoms): 116 to 542 s each on 8 vCPUs (AMD EPYC, Intel Xeon).", "vibrations by B3LYP-D4 in C-PCM water, in PySCF, 10 runs (29 atoms): 823 to 1,101 s each on 16 vCPUs (AMD EPYC, Intel Xeon).", "def2-TZVPD single points in PySCF, in four functionals in SMD water, and in ωB97M-V also in C-PCM and a vacuum, 15 runs (2 to 29 atoms): 11 to 1,197 s each on 4 vCPUs (AMD EPYC, Intel Xeon).", "search by a learned potential (OrbMol-v2) plus a model of solvation, 3 runs (14 to 15 atoms): 36 to 392 s each on 16 vCPUs (AMD EPYC, Intel Xeon).", "relaxation of the lowest candidates by B3LYP-D4 in C-PCM water, in PySCF, 9 runs (2 to 15 atoms): 12 to 429 s each on 4 vCPUs (AMD EPYC, Intel Xeon).", "vibrations by B3LYP-D4 in C-PCM water, in PySCF, 5 runs (2 to 15 atoms): 7 to 440 s each on 4 vCPUs (AMD EPYC, Intel Xeon).", "search by a learned potential (OrbMol-v2) plus a model of solvation, 3 runs (2 to 8 atoms): 11 to 142 s each on 4 vCPUs (AMD EPYC, Intel Xeon)."]}